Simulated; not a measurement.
{"formula": "Na4Ce3PuS8", "space_group": "R-3m", "property": "band gap", "method": {"name": "HSE06, without phonons or spin–orbit coupling", "program": "dft", "known_error": "We have no test on such magnets, and in our tests on four magnetic dioxides of actinides HSE06 missed the measured gap by 0.3 eV on average."}, "notes": ["Spin–orbit coupling, which is left out, splits a partly filled f shell, and may change this gap markedly.", "The remaining notes are on the crystal's structure and ground state.", "r²SCAN leaves the 4f electron of trivalent Ce at the Fermi level, which can make an insulator a metal. A partly filled 4f shell has several states in r²SCAN, and a calculation can end in one that is up to 0.1 eV per atom above the lowest.", "A partly filled 5f shell has several states in r²SCAN, and a calculation can end in one that is up to 0.1 eV per atom above the lowest, with another gap and another ranking of the magnetic orders.", "r²SCAN puts the filled 5f levels of plutonium too high and the empty ones too low, so the real gap may be much wider than r²SCAN's.", "r²SCAN can choose the wrong magnetic order, or give one to a crystal that really has none."], "caution": "The crystal's structure or ground state is in some doubt; see the notes after the results.", "values": {"band_gap_eV": 2.78, "gap_type": null, "least_direct_gap_eV": null, "band_gap_with_spin_orbit_eV": null}, "structure": {"cell": {"a": 8.307, "c": 19.788}, "sites": [["Na", "3a", 0, 0, 0], ["Na", "9e", 0.5, 0, 0], ["Ce", "9d", 0.5, 0, 0.5], ["Pu", "3b", 0, 0, 0.5], ["S", "6c", 0, 0, 0.2454], ["S", "18h", 0.1651, 0.8349, 0.5776]], "relaxed_in": "r²SCAN", "starting_structure": "a calculated one from the Alexandria database"}, "ground_state": {"method": "r²SCAN", "program": "dft", "energy_above_hull_meV_per_atom": 0, "band_gap_eV": 0.34, "band_gap_with_spin_orbit_eV": 0.42, "magnetic_order": "antiferromagnetic"}, "notes_on_the_results": {"notes": ["Whether the gap is direct is left open, since the calculated cell, of 32 atoms, is nearly 8 copies of a smaller one, whose bands it folds together.", "HSE06 with spin–orbit coupling isn't set up here for magnets. The change that the coupling makes in r²SCAN would leave a gap of 2.86 eV, but what it does to this partly filled shell there needn't hold in HSE06.", "The remaining notes are on the crystal's structure and ground state.", "The ground state's moments on plutonium are the spins alone, without the orbital moments that spin–orbit coupling brings. The real moments on plutonium, and their order, may be quite different, or they may vanish.", "The ground state's band edges weren't searched for again with spin–orbit coupling, so its gap with that may be too wide."]}, "run_times": {"this_property": ["HSE06 single point with band energies, with its SCF unconverged (32 atoms, 15 k-points, bands at 6 k-points, spin-polarised): 1.7 min on 32 vCPUs (AMD EPYC).", "HSE06 single point with band energies, 2 runs (32 atoms, 15 k-points, bands at 6 k-points, spin-polarised): 39 to 43 min each on 32 vCPUs (AMD EPYC).", "PBEsol+U single point, 2 runs (32 atoms, 3 k-points, spin-polarised): 38 s to 8.1 min each on 4 vCPUs (AMD EPYC).", "PBEsol+U search for the lowest filling of the orbitals (32 atoms, 3 k-points, spin-polarised, light settings): 5.3 min on 4 vCPUs (AMD EPYC).", "Together these used 45 vCPU-hours."]}}